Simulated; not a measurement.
{"formula": "Mg3Ag4Sn2", "space_group": "C2/m", "property": "plasma frequency and Fermi velocity", "method": {"name": "r²SCAN", "program": "The DFT code and BoltzTraP2 26.3.1", "known_error": "In our tests on 28 metals, its plasma frequencies missed the measured ones by 13% in the median and were mostly too high, most of all in the magnets Fe and FeSn, at 1.7 and 2.6 times the measured."}, "notes": ["BoltzTraP2 interpolated the bands from 2393 irreducible k-points. The sums over the Fermi surface are at 300 K, without spin–orbit coupling. The plasma frequency is Drude's, unscreened. All electrons are taken to have one mean free path λ, which isn't calculated. Correlations that make electrons heavier are left out."], "values": {"plasma_frequency_eV": 5.0, "rms_fermi_velocity_1e5_m_per_s": 9.09, "resistivity_times_mean_free_path_1e-16_ohm_m2": 18.6, "lowest_plasma_frequency_eV": 4.67, "highest_plasma_frequency_eV": 5.22, "resistivity_times_mean_free_path_along_best_axis_1e-16_ohm_m2": 17.1, "resistivity_times_mean_free_path_along_worst_axis_1e-16_ohm_m2": 20.5}, "structure": {"cell": {"a": 9.324, "b": 4.564, "c": 8.926, "beta": 93.39}, "sites": [["Mg", "2a", 0, 0, 0], ["Mg", "4i", 0.3579, 0, 0.5657], ["Ag", "4i", 0.0783, 0, 0.6309], ["Ag", "4i", 0.2905, 0, 0.8889], ["Sn", "4i", 0.4035, 0, 0.1925]], "relaxed_in": "r²SCAN", "starting_structure": "a calculated one from the Alexandria database"}, "ground_state": {"method": "r²SCAN", "program": "dft", "energy_above_hull_meV_per_atom": 105, "magnetic_order": "none"}, "notes_on_the_results": {"notes": ["The plasma frequency is 5.22 eV at 2° from the normal to the ab plane, 5.08 along b and 4.67 at 2° from a, with a root mean square of 5.00. On their own k-mesh, these sums have 0.24 states per eV and atom at the Fermi level.", "The resistivity times λ is 17.1 × 10⁻¹⁶ Ω m² along b, 18.4 normal to the ab plane and 20.5 along a, with a harmonic mean of 18.6."]}, "run_times": {"this_property": ["r²SCAN single point with band energies, 8 runs (9 atoms, 288 k-points): from 9 s (bands at 319 k-points) to 47 s (bands at 1,196 k-points) on 16 vCPUs, summing to 2.9 min.", "BoltzTraP2, band interpolation and Boltzmann transport, 4 runs (9 atoms, 5 bands): from 11 s (116 irreducible k-points) to 38 s (2,393 irreducible k-points) on 4 vCPUs (AMD EPYC), summing to 74 s.", "Together these used 51 vCPU-minutes."]}}